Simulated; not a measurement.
{"formula": "NiIr4Ga3", "space_group": "I4/mmm", "property": "a calculation that gave no result", "of": {"calculation": "a calculation of field gradients", "settings": {"element": "Ir", "spin_orbit": false}}, "method": {"name": "a calculation of field gradients, for the crystal as relaxed in r²SCAN", "program": "dft"}, "notes": ["The remaining notes are on the crystal's structure and ground state.", "r²SCAN can give a metal moments that are too large, or that the real one lacks, and can choose the wrong order."], "caution": "The crystal's structure or ground state is in some doubt; see the notes after the results.", "structure": {"cell": {"a": 4.25, "c": 11.971}, "sites": [["Ni", "2a", 0, 0, 0], ["Ir", "8g", 0, 0.5, 0.1249], ["Ga", "2b", 0, 0, 0.5], ["Ga", "4e", 0, 0, 0.2464]], "relaxed_in": "r²SCAN", "starting_structure": "a calculated one from the Alexandria database"}, "ground_state": {"method": "r²SCAN", "program": "dft", "energy_above_hull_meV_per_atom": 4, "magnetic_order": "ferromagnetic", "kind_of_order_is_decided_in_this_method": false}, "notes_on_the_results": {"notes": ["It was stopped before it finished.", "The remaining notes are on the crystal's structure and ground state.", "The magnetic order is undecided, since an order that lay near or below parallel spins in rougher runs has no final run on this structure.", "A distortion to a lower symmetry shifts atoms by up to 0.02 Å, which is averaged out in the structure that is given."]}, "run_times": {"this_calculation": ["r²SCAN single point with electric field gradients (32 atoms, 120 k-points, spin-polarised, 800 eV cutoff): 22 min on 16 vCPUs (AMD EPYC).", "r²SCAN single point with electric field gradients, with its SCF unconverged, 2 runs (32 atoms, 288 k-points, spin-polarised, 800 eV cutoff): 95 min to 2.5 h each on 32 vCPUs (AMD EPYC).", "r²SCAN single point with electric field gradients, out of memory (32 atoms, 288 k-points, spin-polarised, 800 eV cutoff): 2 s on 32 vCPUs (AMD EPYC).", "Together these used 137 vCPU-hours."]}}